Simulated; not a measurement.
{"formula": "CaBi2O4", "space_group": "R3m", "property": "elastic stiffness", "method": {"name": "r²SCAN, from the stresses under small strains with the atoms relaxed, at 0 K", "program": "dft", "known_error": "In our tests of r²SCAN on semiconductors and insulators without moments, the bulk modulus was typically 6% from the measured one (167 crystals), and the shear modulus 4%, mostly too high (57)."}, "notes": ["The values leave out spin–orbit coupling.", "The remaining notes are on the crystal's structure and ground state.", "The gap in r²SCAN is typically 20 to 30% too narrow, by our tests.", "With spin–orbit coupling a gap in r²SCAN is usually too narrow, so it needn't be nearer the real one than the gap without."], "caution": "Some of these results are doubtful; see the notes after them.", "values": {"bulk_modulus_GPa": null, "shear_modulus_GPa": null, "young_modulus_GPa": null, "poisson_ratio": null, "elastically_stable": null, "elastic_constants_GPa": null, "density_g_per_cm3": 7.17}, "structure": {"cell": {"a": 7.008, "c": 17.048}, "sites": [["Ca", "3a", 0, 0, 0], ["Ca", "3a", 0, 0, 0.3758], ["Bi", "3a", 0, 0, 0.6188], ["Bi", "9b", 0.1683, 0.8317, 0.8306], ["O", "3a", 0, 0, 0.2381], ["O", "3a", 0, 0, 0.7474], ["O", "9b", 0.1536, 0.8464, 0.0891], ["O", "9b", 0.1787, 0.8213, 0.5831]], "relaxed_in": "r²SCAN", "starting_structure": "a calculated one from the Materials Project"}, "ground_state": {"method": "r²SCAN", "program": "dft", "energy_above_hull_meV_per_atom": 148, "magnetic_order": "none"}, "notes_on_the_results": {"notes": ["A strain of about 1% moves atoms by up to 0.82 Å, and that cell ends about 12 meV per atom below the relaxed crystal. So the crystal is unstable, or only a small barrier keeps it from a lower structure, and there are no reliable elastic constants. Atoms of the site O2, counting that element's sites in the structure's order, move furthest, one of them roughly along [1−10], under the strain ε₁ = −0.2%, ε₂ = −0.8%, ε₆ = −0.9% (x along a and y in the plane of a and b).", "A linear fit to the stresses all the same gives, in GPa, C₁₁ = −34.6, C₁₂ = 41.7, C₁₃ = 130, C₃₃ = 55.4, C₄₄ = −12.4, C₁₄ = −49.7 (atoms relaxed under strains of about 1%, x along a and y in the plane of a and b). By those the crystal would be mechanically unstable, but such a fit can't show that it is. These numbers may be far off, and don't count as results.", "That fit includes the lower structure's stress, so its numbers aren't this crystal's.", "The remaining notes are on the crystal's structure and ground state.", "The crystal lies 148 meV per atom above another structure of this formula, one from the Materials Project in space group C2/c."]}, "run_times": {"this_property": ["r²SCAN relaxation in a fixed cell for the elastic constants, 4 runs (14 atoms, 80 k-points): from 35 s (11 steps) to 56 s (17 steps) on 16 vCPUs, summing to 3.1 min."]}}